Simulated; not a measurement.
{"formula": "CsRbAuBr", "space_group": "R3m", "property": "effective masses", "method": {"name": "r²SCAN+rVV10 without spin–orbit coupling or phonons, as the bare bands' conductivity masses, averaged over each edge's carriers at 300 K", "program": "The DFT code and BoltzTraP2 26.3.1", "known_error": "We have no test on bands as narrow as its holes', whose masses depend strongly on the functional, and whose real carriers often hop as small polarons, while in our tests the electrons' masses of 12 semiconductors were 8% off HSE06's."}, "notes": ["A carrier's mass is the harmonic mean over directions.", "The distance to the next band is the least at one k-point, among the states within 0.1 eV of the edge.", "Spin–orbit coupling on its heavy atoms can change the masses markedly.", "Coordinates of k are in the reciprocal axes of the conventional cell.", "The remaining notes are on the crystal's structure and ground state.", "In our tests on compounds of Rh, Ir, Pd, Pt or Au with oxygen or a halogen, the gap in r²SCAN+rVV10 was typically 30 to 50% narrower than HSE06's, which may itself be too wide."], "structure": {"cell": {"a": 4.928, "c": 24.638}, "sites": [["Cs", "3a", 0, 0, 0], ["Rb", "3a", 0, 0, 0.4994], ["Au", "3a", 0, 0, 0.2463], ["Br", "3a", 0, 0, 0.7554]], "relaxed_in": "r²SCAN+rVV10", "starting_structure": "a calculated one from the Alexandria database"}, "values": {"electron_mass_mₑ": 0.43, "electron_masses_by_direction_mₑ": {"in the ab plane": 0.49, "along c": 0.35}, "electron_density_of_states_mass_mₑ": 0.43, "effective_density_of_conduction_states_at_300_K_per_cm3": 7e+18, "conduction_bottom_at": "zone-boundary point k = (0, 0, 1.5)", "distance_to_the_next_conduction_band_eV": 2.2, "hole_mass_mₑ": 4.1, "hole_masses_by_direction_mₑ": {"in the ab plane": 2.8, "along c": 48}, "hole_density_of_states_mass_mₑ": 11, "effective_density_of_valence_states_at_300_K_per_cm3": 8.7e+20, "valence_top_at": "near k = (0.32, 0.35, 0.5)", "distance_to_the_next_valence_band_eV": 0.91}, "ground_state": {"method": "r²SCAN+rVV10", "program": "dft", "energy_above_hull_meV_per_atom": 74, "magnetic_order": "none"}, "run_times": {"this_property": ["r²SCAN+rVV10 single point with band energies, 4 runs (4 atoms, 64 k-points): from 6 s (bands at 18 k-points) to 33 s (bands at 201 k-points) on 4 vCPUs (Intel Xeon), summing to 55 s.", "r²SCAN+rVV10 single point with band energies, 3 runs (4 atoms, 64 k-points): from 10 s to 30 s (both of those: bands at 320 k-points) on 16 vCPUs (Intel Xeon), summing to 57 s.", "BoltzTraP2, band interpolation and Boltzmann transport (4 atoms, 2 bands, 474 irreducible k-points): 15 s on 4 vCPUs (AMD EPYC).", "Together these used 20 vCPU-minutes."]}}